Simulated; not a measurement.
{"formula": "Fe5IrAl6", "space_group": "Cmmm", "property": "orbital make-up of the electronic states", "method": {"name": "r²SCAN, with Löwdin's projections of the states", "program": "our DFT code", "known_error": "In our tests on 61 crystals, our DFT code and VASP agreed within 0.05 eV on a centre and 1 point on a share nine times in ten, but another choice of orbitals often changes a share by 10 to 60% of itself, and typically moves a centre by 0.1 eV, or by 0.3 for an early metal's d and 0.7 for a metal's p."}, "notes": ["Our DFT code projects the states on free atoms' orbitals, made orthogonal by Löwdin's method, and our own script averages over energy, so counts and shares are approximate.", "A shell's centre is the mean energy of the middle 80% of its filled states, over all its element's atoms, and its marks are the means around their 10% and 90% points. Its count includes its share of the bonds, so a formally empty shell has one too.", "Energies are from the Fermi level, and states are counted down to −12 eV, or −17 for Al 3p. A shell may have gaps between its marks, so its centre is a mean and needn't be a level. Weight in a distant band can pull a mark far out, and the centre too.", "Densities of states are of both spins, and are converged to about 5%, except beside narrow peaks and in dips. Those at the Fermi level are averaged over about 0.1 eV, so beside a steep edge they take in its tail.", "The rest of the states lies in shells that aren't named, such as most elements' outer s, or in no orbital, as between the atoms. Most metals' empty p shells aren't projected on, so their neighbours' counts and shares take in part of that weight.", "These states are calculated without spin–orbit coupling, which would split Ir 5d.", "The remaining notes are on the crystal's structure and ground state.", "r²SCAN puts the magnetic metals Cr, Fe and Co too low in energy beside many of their compounds, so one that has been made can seem unstable, most of all where that element is among its competing phases.", "r²SCAN can give a metal moments that are too large, or that the real one lacks, and can choose the wrong order."], "structure": {"cell": {"a": 3.935, "b": 11.798, "c": 6.581}, "sites": [["Fe", "2a", 0, 0, 0], ["Fe", "4i", 0, 0.3347, 0], ["Fe", "4j", 0, 0.3323, 0.5], ["Ir", "2d", 0, 0, 0.5], ["Al", "4l", 0, 0.5, 0.2501], ["Al", "8n", 0, 0.1686, 0.2488]], "relaxed_in": "r²SCAN", "starting_structure": "a calculated one from the Alexandria database"}, "values": {"filled_shells": {"Fe 3d": {"electrons_per_atom": 6.9, "centre_eV": -2.33, "lower_mark_eV": -4.4, "upper_mark_eV": -0.7}, "Ir 5d": {"electrons_per_atom": 8.2, "centre_eV": -3.63, "lower_mark_eV": -6.0, "upper_mark_eV": -1.3}, "Al 3p": {"electrons_per_atom": 2.4, "centre_eV": -4.31, "lower_mark_eV": -8.2, "upper_mark_eV": -1.3}}, "states_at_the_fermi_level_per_eV_per_atom": 0.28, "mean_states_per_eV_per_atom_in_ranges_from_the_fermi_level": {"−1.5 to 0 eV": 0.78, "−0.3 to 0 eV": 0.31, "0 to 0.3 eV": 0.22, "0 to 1.5 eV": 0.54}, "shares_at_the_fermi_level_percent": {"Fe 3d": 68, "Al 3p": 18, "Ir 5d": 5, "the rest": 9}, "states_at_the_fermi_level_per_eV_per_atom_of_its_element": {"Fe 3d": 0.45, "Ir 5d": 0.17, "Al 3p": 0.1}}, "ground_state": {"method": "r²SCAN", "program": "our DFT code", "energy_above_hull_meV_per_atom": 48, "magnetic_order": "antiferromagnetic"}, "notes_on_the_results": {"notes": ["Within 1.5 eV of the Fermi level the density of states, per eV and atom and averaged over about 0.1 eV, is highest (1.10) at −1.20 eV. Within 1.5 eV of the Fermi level it is lowest (0.21) at +0.20 eV."]}, "run_times": {"this_property": ["Our DFT code, r²SCAN single point with density of states (24 atoms, 162 k-points, 1,020-point k-mesh for the density of states, spin-polarised): 98 s on 16 vCPUs (AMD EPYC)."]}}